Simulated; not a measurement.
{"formula": "K3Ag2NiCl8", "space_group": "P-3m1", "property": "magnetic ground state among collinear orders", "method": {"name": "r²SCAN+U+rVV10 (U = 2.4 eV on Ni)", "program": "dft", "known_error": "On oxides and halides with a U in our tests, it told rightly whether a magnet has a net moment or is an antiferromagnet in 158 of 184, missed measured ordered moments by 0.3 μB on average, and gave an order to 10 of 11 that really have none. Its competing phases and elements may have used any of our builds. Put on one zero, their energies agreed within 0.13 meV per atom in nine of ten, but about one magnetic run in fifty ended in another state."}, "notes": ["The moments are spins alone, and a site's is that within a sphere whose radius is about 0.4 of its atom's shortest bond.", "The polarisation is averaged over about 0.1 eV."], "caution": "Some of these results are doubtful; see the notes after them.", "structure": {"cell": {"a": 6.757, "c": 9.28}, "sites": [["K", "1a", 0, 0, 0], ["K", "2d", "1/3", "2/3", 0.3924], ["Ag", "2d", "1/3", "2/3", 0.82], ["Ni", "1b", 0, 0, 0.5], ["Cl", "2d", "1/3", "2/3", 0.0755], ["Cl", "6i", 0.1599, 0.8401, 0.6548]], "relaxed_in": "r²SCAN+U+rVV10 (U = 2.4 eV on Ni)", "starting_structure": "a calculated one from the Alexandria database"}, "values": {"magnetic_order": "ferromagnetic", "kind_of_order_is_decided_in_this_method": false, "net_moment_μB_per_formula_unit": 1.0, "magnetisation_T": 0.032, "site_moments_μB": {"Ag": -0.12, "Ni": 1.48}, "spin_polarisation_at_fermi_level_percent": 100, "whole_band_gap_of_the_insulating_spin_eV": 2.45, "list_of_orders": [{"order": "parallel spins", "energy_meV_per_magnetic_atom": 0}, {"order": "spins opposed in none of the Ni–Ni pairs at 6.76 Å and all at 9.28 Å", "energy_meV_per_magnetic_atom": 1.4}, {"order": "spins opposed in 1/3 of the Ni–Ni pairs at 6.76 Å and none at 9.28 Å", "energy_meV_per_magnetic_atom": 43}, {"order": "spins opposed in 2/3 of the Ni–Ni pairs at 6.76 Å and all at 9.28 Å", "energy_meV_per_magnetic_atom": 89}]}, "ground_state": {"method": "r²SCAN+U+rVV10", "program": "dft", "energy_above_hull_meV_per_atom": 110}, "notes_on_the_results": {"notes": ["By their coarse meshes of k-points, the list's energies can be several meV off.", "The magnetic order is undecided, since the lowest states are too close to rank with confidence. One of them has opposed spins and no net moment, and the values are for another.", "This is the lowest state found from 12 collinear starts. The list's distances and energies, per Ni, are from rougher runs with fewer k-points, on the structure relaxed from parallel spins. With the full k-points, and relaxed only where that promised a gain, the best other state lies 1.3 meV per Ni higher. The list leaves out further states, from +89 up.", "The electrons with a U may settle in several states, and this is the lowest that a search found in this cell.", "The ground state's Fermi level lies about 0.3 eV below a gap of about 1.7 eV, with 1 hole between them for every 14 atoms. It is a half-metal, with its gap in the minority spin.", "The crystal comes out as a metal with its U, which suits insulators: a U favours moments, and an order of charges or orbitals that would open a gap can be missed."]}}